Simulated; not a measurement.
{"material": "YLuO₃/SrSn₀.₇₅Ti₀.₂₅O₃ on SrSn₀.₇₅Ti₀.₂₅O₃(001)", "family": "junctions of perovskite oxides", "design": {"substrate": "SrSn0.75Ti0.25O3", "face": "001", "first": "YLuO3", "second": "SrSn0.75Ti0.25O3"}, "junction": "YLuO₃/SrSn₀.₇₅Ti₀.₂₅O₃ on SrSn₀.₇₅Ti₀.₂₅O₃(001)", "structure": "perovskite", "substrate": "SrSn₀.₇₅Ti₀.₂₅O₃", "face": "(001)", "method": {"program": "dft", "version": "0.2.0 for most permittivities and relaxations of superlattices", "settings": "PAW at 520 eV. Each layer is relaxed in r²SCAN as a strained bulk crystal. Its band edges are those of a dielectric-dependent hybrid, which is PBE0 with its share of exact exchange set once to the inverse of the layer's electronic permittivity in r²SCAN. r²SCAN adds the shifts from a finer k-mesh and from spin–orbit coupling. The potentials at the atoms of an r²SCAN superlattice line up the two layers, whose middles are held while the interfaces relax, and the barriers are the mean of its two interfaces'."}, "check_against_measurements": {"summary": "The barrier for holes was compared with five measured junctions (Schafranek et al., 2011; Treske et al., 2015; Baniecki et al., 2017; Kim et al., 2019; Hoffmann et al., 2026), which are too few for a verdict. Two of the five are photoemission values that their authors think 0.3 and 0.4 eV too small, and two more junctions were left out since laboratories disagree. Its mean error was 0.58 eV in a value, more than the measured values' mean size of 0.34 eV, and 0.43 eV in a change between two junctions, which beats predicting no change (0.73 eV) only through one of the five. Two barriers calculated as 1.1 eV were measured as 0.16 and 0.30 eV, and one calculated as −0.54 eV as 0.15 eV. HSE06, which hadn't been chosen beforehand, did better on the same five, with 0.37 eV in a value and 0.16 eV in a change. The barrier for electrons did worse than predicting no change, with a mean error of 1.2 eV on six junctions, whose values were derived from valence offsets and gaps, or from tunnelling fits that their authors call underestimates (Kim et al., 2017 and 2019; Cho et al., 2021). Alloys and the gaps are unchecked.", "properties": {"barrier for holes": {"bar": "missed, with too few cases, an error in a change of 0.43 eV, against a bar of 0.35 and 0.73 for predicting no change, and an error in a value of 0.58 eV, against a bar of 0.17", "least_change_taken_as_resolved": "0.75 eV"}}, "failed": {"barrier for electrons": "an error in a change of 0.83 eV, against a bar of 0.13 and 0.27 for predicting no change"}}, "warnings": "An alloy is one small ordered cell, the interfaces are undoped, and the atoms don't vibrate. Whether a layer could be grown, or would relax its strain, separate or take another structure, is untested. Each bulk layer keeps a centre of inversion, so a ferroelectric is calculated unpolarised. The superlattice's free planes can polarise. In five junctions with a titanate, barring their moves in the plane changed the r²SCAN line-up by up to 0.05 eV. Relaxed in the DFT code's r²SCAN, eleven alloys' lattice constants lay from 0.1% below to 0.8% above the interpolated ones, so an alloy's strains can be out by that much. Two B cations in equal amounts are in rock-salt order, whose gap may be far from a random alloy's. The layers share an AO plane at one interface and a BO₂ plane at the other, and the barriers are the mean of the two. Those planes leave no charge even where the cations' valences differ, so any electron gas is left out.", "definitions": "The barrier for electrons is the second layer's conduction edge less the first's, and that for holes is the first's valence edge less the second's. Of the four methods, the last is the result, and the only one that the check against measurements speaks of. The substrate only sets the lattice in the plane. Strain is positive under tension, against a lattice that in an alloy is interpolated linearly between calculated ones.", "barriers_from_the_first_layer_into_the_second_eV": {"r²SCAN": {"electrons": -1.887, "holes": 0.759}, "HSE06": {"electrons": -1.873, "holes": 0.518}, "dielectric-dependent hybrid": {"electrons": -1.891, "holes": 0.494}, "that hybrid with spin–orbit coupling": {"electrons": -1.887, "holes": 0.687}}, "calculated_alignment": "staggered (type II)", "layers": [{"material": "YLuO₃", "is_an_ordered_model_of_an_alloy": false, "strains_along_the_cell_vectors_in_the_plane_percent": [-1.41, -1.41], "principal_strains_in_the_plane_percent": [-1.41, -1.41], "strain_along_the_growth_percent": 2.42, "mean_bonds_A": {"Lu–O": 2.203}, "warning": "The spin–orbit shift of a valence edge with Lu 4f in it is r²SCAN's, and is too large. In LaLuO₃ the DFT code gives 0.21 eV in r²SCAN, and 0.04 eV in the hybrid itself.", "mean_B_O_B_angles_degrees": {"in the plane": 136.0, "across the plane": 132.0}, "electronic_permittivity_r2scan": 4.13, "share_of_exact_exchange": 0.242, "orbitals_of_the_edges_r2scan": {"valence": {"O 2p": 0.703, "Lu 5p": 0.009, "Lu 4f": 0.286}, "conduction": {"O 2s": 0.197, "O 2p": 0.048, "Lu 5s": 0.011, "Lu 6s": 0.159, "Lu 5d": 0.061, "Y 4s": 0.01, "Y 5s": 0.313, "Y 4d": 0.2}}, "gap_eV": {"r²SCAN": 4.7, "HSE06": 5.905, "dielectric-dependent hybrid": 6.554, "that hybrid with spin–orbit coupling": 6.36}, "structure_before_relaxing_A": {"symbols": ["O", "O", "O", "O", "O", "O", "O", "O", "O", "O", "O", "O", "Lu", "Lu", "Lu", "Lu", "Y", "Y", "Y", "Y"], "cell": [[5.673, 0.0, 0.0], [0.0, 5.673, 0.0], [0.0, 0.0, 8.206511]], "positions": [[1.276425, 1.560075, -0.205172], [4.112925, 1.276425, 0.205172], [1.560075, 4.396575, -0.205172], [4.396575, 4.112925, 0.205172], [0.283637, 0.0, 2.051628], [2.552863, 2.8365, 2.051628], [1.276425, 1.560075, 4.308428], [4.112925, 1.276425, 3.898083], [1.560075, 4.396575, 4.308428], [4.396575, 4.112925, 3.898083], [-0.283637, 0.0, 6.154883], [3.120137, 2.8365, 6.154883], [0.0, 0.0, 0.0], [2.8365, 2.8365, 0.0], [0.0, 0.0, 4.103256], [2.8365, 2.8365, 4.103256], [2.8365, 0.0, 2.051628], [0.0, 2.8365, 2.051628], [2.8365, 0.0, 6.154883], [0.0, 2.8365, 6.154883]]}, "structure_after_relaxing_A": {"symbols": ["O", "O", "O", "O", "O", "O", "O", "O", "O", "O", "O", "O", "Lu", "Lu", "Lu", "Lu", "Y", "Y", "Y", "Y"], "cell": [[5.673, 0.0, 0.0], [0.0, 5.673, 0.0], [0.0, 0.0, 8.333885]], "positions": [[1.093229, 1.744462, 7.666607], [3.929729, 1.092038, 0.667278], [1.743271, 4.580962, 7.666607], [4.579771, 3.928538, 0.667278], [0.829882, 0.41624, 2.083471], [2.006618, 3.25274, 2.083471], [1.093229, 1.744462, 4.834221], [3.929729, 1.092038, 3.499664], [1.743271, 4.580962, 4.834221], [4.579771, 3.928538, 3.499664], [4.843118, -0.41624, 6.250414], [3.666382, 2.42026, 6.250414], [-0.0, -0.0, 0.0], [2.8365, 2.8365, 0.0], [0.0, -0.0, 4.166943], [2.8365, 2.8365, 4.166943], [2.962265, -0.302345, 2.083471], [-0.125765, 2.534155, 2.083471], [2.710735, 0.302345, 6.250414], [0.125765, 3.138845, 6.250414]]}}, {"material": "SrSn₀.₇₅Ti₀.₂₅O₃", "is_an_ordered_model_of_an_alloy": true, "strains_along_the_cell_vectors_in_the_plane_percent": [0.0, 0.0], "principal_strains_in_the_plane_percent": [0.0, 0.0], "strain_along_the_growth_percent": 0.07, "mean_bonds_A": {"Sn–O": 2.052, "Ti–O": 1.974}, "mean_B_O_B_angles_degrees": {"in the plane": 161.7, "across the plane": 162.0}, "electronic_permittivity_r2scan": 4.24, "share_of_exact_exchange": 0.236, "orbitals_of_the_edges_r2scan": {"valence": {"O 2p": 0.994}, "conduction": {"O 2s": 0.178, "O 2p": 0.18, "Sn 5s": 0.344, "Ti 4s": 0.014, "Ti 3d": 0.201, "Sr 4s": 0.006, "Sr 5s": 0.074}}, "gap_eV": {"r²SCAN": 3.573, "HSE06": 4.551, "dielectric-dependent hybrid": 5.157, "that hybrid with spin–orbit coupling": 5.16}, "structure_before_relaxing_A": {"symbols": ["O", "O", "O", "O", "O", "O", "O", "O", "O", "O", "O", "O", "Sn", "Sn", "Sn", "Ti", "Sr", "Sr", "Sr", "Sr"], "cell": [[5.673, 0.0, 0.0], [0.0, 5.673, 0.0], [0.0, 0.0, 8.023]], "positions": [[1.276425, 1.560075, -0.200571], [4.112925, 1.276425, 0.200571], [1.560075, 4.396575, -0.200571], [4.396575, 4.112925, 0.200571], [0.283656, 0.0, 2.00575], [2.552844, 2.8365, 2.00575], [1.276425, 1.560075, 4.212071], [4.112925, 1.276425, 3.810929], [1.560075, 4.396575, 4.212071], [4.396575, 4.112925, 3.810929], [-0.283656, 0.0, 6.01725], [3.120156, 2.8365, 6.01725], [0.0, 0.0, 0.0], [2.8365, 2.8365, 0.0], [0.0, 0.0, 4.0115], [2.8365, 2.8365, 4.0115], [2.8365, 0.0, 2.00575], [0.0, 2.8365, 2.00575], [2.8365, 0.0, 6.01725], [0.0, 2.8365, 6.01725]]}, "structure_after_relaxing_A": {"symbols": ["O", "O", "O", "O", "O", "O", "O", "O", "O", "O", "O", "O", "Sn", "Sn", "Sn", "Ti", "Sr", "Sr", "Sr", "Sr"], "cell": [[5.673, 0.0, 0.0], [0.0, 5.673, 0.0], [0.005775, -0.037057, 8.0289]], "positions": [[1.192983, 1.612816, 7.779162], [4.022588, 1.187506, 0.23332], [1.656188, 4.448437, 7.79558], [4.485792, 4.023127, 0.249738], [0.336504, 0.047063, 2.013648], [2.544566, 2.859009, 2.063473], [1.381059, 1.503871, 4.23437], [4.153185, 1.359625, 3.802126], [1.52559, 4.276318, 4.226774], [4.297717, 4.132071, 3.794529], [5.342272, -0.08412, 6.015252], [3.13421, 2.776934, 5.965427], [-0.0, -0.0, -0.0], [2.8365, 2.8365, -0.0], [0.002888, -0.018529, 4.01445], [2.839388, 2.817971, 4.01445], [2.859737, -0.113715, 2.058189], [-0.00646, 2.731775, 2.06118], [2.819038, 0.076658, 5.970711], [0.012235, 2.904167, 5.96772]]}}], "superlattice": {"thicknesses_A": {"SrSn₀.₇₅Ti₀.₂₅O₃": 22.1, "YLuO₃": 27.1}, "atoms_held": [1, 3, 6, 8, 11, 14, 17, 20, 23, 26, 29, 31, 34, 36, 39, 42, 45, 48, 51, 53, 56, 59, 63, 66, 70, 73, 76, 79, 82, 85, 89, 92, 95, 98, 102, 105, 108, 111, 115, 118], "structure_before_relaxing_A": {"symbols": ["O", "O", "O", "O", "O", "O", "O", "O", "O", "O", "O", "O", "O", "O", "O", "O", "O", "O", "O", "O", "O", "O", "O", "O", "O", "O", "O", "O", "O", "O", "O", "O", "O", "Sn", "Sn", "Sn", "Sn", "Sn", "Sn", "Sn", "Sn", "Ti", "Ti", "Ti", "Sr", "Sr", "Sr", "Sr", "Sr", "Sr", "Sr", "Sr", "Sr", "Sr", "Sr", "O", "O", "O", "O", "O", "O", "O", "O", "O", "O", "O", "O", "O", "O", "O", "O", "O", "O", "O", "O", "O", "O", "O", "O", "O", "O", "O", "O", "O", "O", "O", "O", "O", "O", "O", "O", "O", "O", "O", "Lu", "Lu", "Lu", "Lu", "Lu", "Lu", "Lu", "Lu", "Lu", "Lu", "Lu", "Lu", "Lu", "Y", "Y", "Y", "Y", "Y", "Y", "Y", "Y", "Y", "Y", "Y", "Y", "Y"], "cell": [[5.673, 0.0, 0.0], [0.0, 5.673, 0.0], [0.015881, -0.101907, 49.164601]], "positions": [[1.203089, 1.547966, 48.914863], [1.192983, 1.612816, 7.779162], [1.198758, 1.575759, 15.808062], [4.028363, 1.150449, 8.26222], [4.034138, 1.113392, 16.29112], [1.666294, 4.383587, 48.931281], [1.656188, 4.448437, 7.79558], [1.661963, 4.41138, 15.82448], [4.491567, 3.98607, 8.278638], [4.497342, 3.949013, 16.307538], [0.336504, 0.047063, 2.013648], [0.342279, 0.010006, 10.042548], [0.348054, -0.027051, 18.071448], [2.544566, 2.859009, 2.063473], [2.550341, 2.821952, 10.092373], [2.556116, 2.784895, 18.121273], [1.381059, 1.503871, 4.23437], [1.386834, 1.466814, 12.26327], [1.392609, 1.429757, 20.29217], [4.153185, 1.359625, 3.802126], [4.15896, 1.322568, 11.831026], [4.164735, 1.285511, 19.859926], [1.52559, 4.276318, 4.226774], [1.531365, 4.239261, 12.255674], [1.53714, 4.202204, 20.284574], [4.297717, 4.132071, 3.794529], [4.303492, 4.095014, 11.823429], [4.309267, 4.057957, 19.852329], [5.342272, 5.58888, 6.015252], [5.348047, 5.551823, 14.044152], [3.13421, 2.776934, 5.965427], [3.139985, 2.739877, 13.994327], [3.14576, 2.70282, 22.023227], [-0.0, 0.0, 0.0], [0.005775, 5.635943, 8.0289], [0.01155, 5.598886, 16.0578], [2.842275, 2.799443, 8.0289], [2.84805, 2.762386, 16.0578], [0.002888, 5.654471, 4.01445], [0.008663, 5.617414, 12.04335], [0.014438, 5.580357, 20.07225], [2.839388, 2.817971, 4.01445], [2.845163, 2.780914, 12.04335], [2.850938, 2.743857, 20.07225], [2.859737, 5.559285, 2.058189], [2.865512, 5.522228, 10.087089], [2.871287, 5.485171, 18.115989], [5.66654, 2.731775, 2.06118], [5.672315, 2.694718, 10.09008], [5.67809, 2.657661, 18.11898], [2.819038, 0.076658, 5.970711], [2.824813, 0.039601, 13.999611], [0.012235, 2.904167, 5.96772], [0.01801, 2.86711, 13.99662], [0.023785, 2.830053, 22.02552], [1.10911, 1.642555, 23.495668], [1.10911, 1.642555, 31.829553], [1.10911, 1.642555, 40.163438], [3.94561, 0.990131, 24.830224], [3.94561, 0.990131, 33.164109], [3.94561, 0.990131, 41.497994], [3.929729, 1.092038, 0.667278], [1.759152, 4.479055, 23.495668], [1.759152, 4.479055, 31.829553], [1.759152, 4.479055, 40.163438], [4.595652, 3.826631, 24.830224], [4.595652, 3.826631, 33.164109], [4.595652, 3.826631, 41.497994], [4.579771, 3.928538, 0.667278], [0.845763, 0.314333, 26.246417], [0.845763, 0.314333, 34.580302], [0.845763, 0.314333, 42.914187], [2.022499, 3.150833, 26.246417], [2.022499, 3.150833, 34.580302], [2.022499, 3.150833, 42.914187], [1.10911, 1.642555, 28.997167], [1.10911, 1.642555, 37.331052], [1.10911, 1.642555, 45.664937], [3.94561, 0.990131, 27.66261], [3.94561, 0.990131, 35.996495], [3.94561, 0.990131, 44.33038], [1.759152, 4.479055, 28.997167], [1.759152, 4.479055, 37.331052], [1.759152, 4.479055, 45.664937], [4.595652, 3.826631, 27.66261], [4.595652, 3.826631, 35.996495], [4.595652, 3.826631, 44.33038], [4.858999, 5.154853, 22.079475], [4.858999, 5.154853, 30.41336], [4.858999, 5.154853, 38.747245], [4.858999, 5.154853, 47.08113], [3.682263, 2.318353, 30.41336], [3.682263, 2.318353, 38.747245], [3.682263, 2.318353, 47.08113], [0.015881, 5.571093, 24.162946], [0.015881, 5.571093, 32.496831], [0.015881, 5.571093, 40.830716], [2.852381, 2.734593, 24.162946], [2.852381, 2.734593, 32.496831], [2.852381, 2.734593, 40.830716], [2.8365, 2.8365, -0.0], [0.015881, 5.571093, 28.329889], [0.015881, 5.571093, 36.663774], [0.015881, 5.571093, 44.997659], [2.852381, 2.734593, 28.329889], [2.852381, 2.734593, 36.663774], [2.852381, 2.734593, 44.997659], [2.978146, 5.268748, 26.246417], [2.978146, 5.268748, 34.580302], [2.978146, 5.268748, 42.914187], [5.563116, 2.432248, 26.246417], [5.563116, 2.432248, 34.580302], [5.563116, 2.432248, 42.914187], [2.726616, 0.200438, 22.079475], [2.726616, 0.200438, 30.41336], [2.726616, 0.200438, 38.747245], [2.726616, 0.200438, 47.08113], [0.141646, 3.036938, 30.41336], [0.141646, 3.036938, 38.747245], [0.141646, 3.036938, 47.08113]]}, "structure_after_relaxing_A": {"symbols": ["O", "O", "O", "O", "O", "O", "O", "O", "O", "O", "O", "O", "O", "O", "O", "O", "O", "O", "O", "O", "O", "O", "O", "O", "O", "O", "O", "O", "O", "O", "O", "O", "O", "Sn", "Sn", "Sn", "Sn", "Sn", "Sn", "Sn", "Sn", "Ti", "Ti", "Ti", "Sr", "Sr", "Sr", "Sr", "Sr", "Sr", "Sr", "Sr", "Sr", "Sr", "Sr", "O", "O", "O", "O", "O", "O", "O", "O", "O", "O", "O", "O", "O", "O", "O", "O", "O", "O", "O", "O", "O", "O", "O", "O", "O", "O", "O", "O", "O", "O", "O", "O", "O", "O", "O", "O", "O", "O", "O", "Lu", "Lu", "Lu", "Lu", "Lu", "Lu", "Lu", "Lu", "Lu", "Lu", "Lu", "Lu", "Lu", "Y", "Y", "Y", "Y", "Y", "Y", "Y", "Y", "Y", "Y", "Y", "Y", "Y"], "cell": [[5.673, 0.0, 0.0], [0.0, 5.673, 0.0], [0.015881, -0.101907, 49.164601]], "positions": [[1.083712, 1.486377, 48.614267], [1.192983, 1.612816, 7.779162], [1.202732, 1.555093, 15.80399], [4.028363, 1.150449, 8.26222], [4.043638, 1.120038, 16.303224], [1.628249, 4.411654, 48.578906], [1.656188, 4.448437, 7.79558], [1.64394, 4.395239, 15.796001], [4.491567, 3.98607, 8.278638], [4.484203, 3.949603, 16.30392], [0.347714, 0.069896, 1.954314], [0.342279, 0.010006, 10.042548], [0.366117, -0.042134, 18.094219], [2.544341, 2.864869, 2.111058], [2.550341, 2.821952, 10.092373], [2.497504, 2.832425, 18.119237], [1.402325, 1.472063, 4.231717], [1.386834, 1.466814, 12.26327], [1.329865, 1.484622, 20.378461], [4.172968, 1.358545, 3.809208], [4.15896, 1.322568, 11.831026], [4.058604, 1.191561, 19.737353], [1.512589, 4.260711, 4.230934], [1.531365, 4.239261, 12.255674], [1.681357, 4.393937, 20.458022], [4.303105, 4.133526, 3.798585], [4.303492, 4.095014, 11.823429], [4.41129, 3.956306, 19.769564], [5.34919, 5.589533, 6.009743], [5.348047, 5.551823, 14.044152], [3.134793, 2.775062, 5.976128], [3.139985, 2.739877, 13.994327], [3.33408, 2.520251, 21.913627], [-0.095959, -0.049459, -0.103435], [0.005775, 5.635943, 8.0289], [0.008772, 5.585784, 16.064197], [2.842275, 2.799443, 8.0289], [2.837934, 2.756817, 16.062927], [0.0081, 5.645084, 3.999232], [0.008663, 5.617414, 12.04335], [-0.020583, 5.600644, 20.10772], [2.842153, 2.811691, 4.008864], [2.845163, 2.780914, 12.04335], [2.949349, 2.768035, 20.087813], [2.831111, 5.567679, 2.160886], [2.865512, 5.522228, 10.087089], [2.856636, 5.441967, 18.080589], [5.7057, 2.713199, 2.142321], [5.672315, 2.694718, 10.09008], [5.677475, 2.60209, 18.063834], [2.824064, 0.072898, 5.989225], [2.824813, 0.039601, 13.999611], [0.010825, 2.898377, 5.980032], [0.01801, 2.86711, 13.99662], [0.091844, 2.963335, 22.016907], [1.313455, 1.523836, 23.43793], [1.10911, 1.642555, 31.829553], [1.111827, 1.635381, 40.153878], [4.110763, 1.081206, 24.795937], [3.94561, 0.990131, 33.164109], [3.963892, 1.008607, 41.501308], [3.812504, 0.865649, 0.186456], [1.958206, 4.579842, 23.533979], [1.759152, 4.479055, 31.829553], [1.7486, 4.469614, 40.149404], [4.665285, 3.841082, 24.748248], [4.595652, 3.826631, 33.164109], [4.567024, 3.85075, 41.512056], [4.758176, 3.788394, 0.200985], [0.919763, 0.344273, 26.249485], [0.845763, 0.314333, 34.580302], [0.880079, 0.329726, 42.918955], [2.031453, 3.185775, 26.209229], [2.022499, 3.150833, 34.580302], [1.987444, 3.163091, 42.91595], [1.128318, 1.647167, 28.995359], [1.10911, 1.642555, 37.331052], [1.120004, 1.610525, 45.764427], [3.989743, 1.043389, 27.59834], [3.94561, 0.990131, 35.996495], [4.003757, 1.028127, 44.300666], [1.732367, 4.4623, 29.025973], [1.759152, 4.479055, 37.331052], [1.77485, 4.467857, 45.72249], [4.560206, 3.893061, 27.584478], [4.595652, 3.826631, 35.996495], [4.556632, 3.857893, 44.325611], [4.996714, 5.487217, 22.047825], [4.856178, 5.161428, 30.398968], [4.858999, 5.154853, 38.747245], [4.915981, 5.187464, 47.060118], [3.687979, 2.325632, 30.395027], [3.682263, 2.318353, 38.747245], [3.628431, 2.331383, 47.028652], [0.155393, 5.568206, 24.178547], [0.015881, 5.571093, 32.496831], [0.0281, 5.571464, 40.836068], [2.845697, 2.756858, 24.173429], [2.852381, 2.734593, 32.496831], [2.835561, 2.735038, 40.836594], [2.899513, 2.819992, -0.051148], [0.035327, 5.586852, 28.309007], [0.015881, 5.571093, 36.663774], [0.063806, 5.559521, 44.981713], [2.854169, 2.758725, 28.30225], [2.852381, 2.734593, 36.663774], [2.810061, 2.720107, 44.986971], [3.0591, 5.304596, 26.148599], [2.978146, 5.268748, 34.580302], [3.021209, 5.265051, 42.924017], [5.54807, 2.4429, 26.221997], [5.563116, 2.432248, 34.580302], [5.516419, 2.430059, 42.918411], [2.732077, 0.252717, 21.98649], [2.723484, 0.206429, 30.41116], [2.726616, 0.200438, 38.747245], [2.725513, 0.19764, 47.165277], [0.157473, 3.045841, 30.41304], [0.141646, 3.036938, 38.747245], [0.084952, 3.003652, 47.174107]]}}, "run_times": ["r²SCAN relaxation of a strained layer in the DFT code, 4 runs (20 atoms): 67 to 117 s each on 16 vCPUs (Intel Xeon).", "r²SCAN bands and permittivity of a strained layer in the DFT code, 2 runs (20 atoms): 130 to 159 s each on 16 vCPUs (Intel Xeon).", "r²SCAN, HSE06, dielectric-dependent hybrid and spin–orbit levels of a strained layer in the DFT code, 2 runs (20 atoms): 264 to 266 s each on 16 vCPUs (Intel Xeon).", "r²SCAN relaxation of the superlattice (120 atoms): 362 s on 16 vCPUs (Intel Xeon)."]}